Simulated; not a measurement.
{"fragment": "Ti(CH3NCH2)(N(CH3)2)2Cp", "formula": "TiC11H22N3", "abbreviations": {"Cp": "cyclopentadienyl, C5H5"}, "face": "TiSi(210)", "about": "Part of a network of reactions for the thermal atomic layer deposition of TiSi on itself. The slab was cut from the crystal at rev-vdW-DF2's lattice (a = 6.520, b = 3.632, c = 4.994 Å), and is 8.2 Å thick, with its lowest 56% of atoms held and Si outermost. In rev-vdW-DF2 it had the lowest surface energy of 38 endings of 9 low-index faces that aren't polar, each in its smallest cell, at chemical potentials midway between those of the film's equilibria with its two neighbouring solids. In rev-vdW-DF2's tests of this slab with Cl, CO and an adatom, a finer k-mesh than the energies' moved an energy of adsorption by up to 0.005 eV (0.3%), a wider cell (where the site was the same) by 0.006 eV (0.4%), and more held layers by 0.03 eV (1.6%), where the percentages are of those energies' mean size.", "method": "Plane-wave PAW DFT. rev-vdW-DF2 made the structures and vibrations, from starts that learned potentials proposed, and r²SCAN+rVV10, optB88-vdW and RPBE are single points on those structures. optB88-vdW is close kin to rev-vdW-DF2, so their agreement shows little, and RPBE has no dispersion, so it binds large fragments too weakly. A star marks what is adsorbed. Each fragment is alone in its cell on a clean face, where a film that grows is crowded and rough. Energies are electronic, with no zero-point energy unless they say so. The slab is Ti64Si64, with its lowest 72 atoms held, in a cell of 1.95 nm² by 27.5 Å, with a dipole correction. Its k-mesh is 2×2 shifted for structures and 2×2 shifted for energies, which are extrapolated from a Gaussian smearing of 0.2 eV. Each energy had a search for lower electronic states. rev-vdW-DF2's also tested for a magnet, and the other methods have spin only where it found one. Free molecules and solids were relaxed in rev-vdW-DF2 too, in cells and meshes of their own, and each method has one cutoff for them and the slab. Atoms count as bonded within 1.22 times the sum of their covalent radii plus 0.1 Å, and hollows of different stacking aren't told apart. Wavenumbers are with the slab held still, so by the reduced mass the stretch of a bond to one of its atoms is too low, by up to about half where that atom is much the lighter.", "search": "The learned potential PET-MAD relaxed 112 starts, which were made by docking it at random sites. It then tried 96 changes to the lowest. Another learned potential relaxed 144 more starts. DFT relaxed 5 of the proposed structures. Its state came from none of those searches' starts, but from a second search or a saddle's descent.", "known_errors": ["Against 9 binding energies of H, O and small molecules on Ru, Rh and Ir, derived from measurements, the mean absolute error was 0.33 eV (29% of the mean size) in rev-vdW-DF2, 0.49 (43%) in r²SCAN+rVV10, 0.33 (29%) in optB88-vdW and 0.29 (25%) in RPBE. In rev-vdW-DF2, all of them were too strong. RPBE's error is mostly that of NH₃ and two alkanes, which it binds too weakly or not at all. In rev-vdW-DF2, 7 differences between them of over 0.2 eV (0.61 on average) were 25% off, and 100% had the right sign. So rev-vdW-DF2 missed our pass mark (0.2 eV and 25%, with differences under 50% off and 85% right in sign). Trends between faces are barely tested. No measured case had a halogen, a precursor or a large ligand, or was on Mo or a compound.", "In all 26 whole reactions that were checked against tabulated enthalpies (of metal halides, carbonyls and RuO₄), all four methods put the way from the gaseous precursor to the film too far uphill, by a mean 1.6 to 1.9 eV a molecule (47% to 57% of the mean size). Their spread doesn't show this error, and how it's shared among the steps is unknown.", "A random 75 early fragments were searched again, about three times as hard and from another seed. In rev-vdW-DF2 that found a state over 0.1 eV lower (3% of a mean formation energy) in 6 of them, by at most 0.8 eV. The larger ones among them had had about 50 to 65 starts on PET-MAD, where later ones have 112."], "first_starts_that_became_something_else_on_PET-MAD": {"Ti(N(CH3)2)2(Cp)* + CH3NCH2*": 7, "Ti(CH3NCH2)(N(CH3)2)(Cp)* + N(CH3)2*": 6, "Ti(CH3NCH2)(N(CH3)2)2* + (Cp)*": 3, "Ti(cyclo[CCHCHCHCH])(CH3NCH2)(N(CH3)2)2* + H*": 1}, "formation_energy_eV": {"reaction": "Ti(solid) + 11 CH4(g) + 3 NH3(g) → Ti(CH3NCH2)(N(CH3)2)2(Cp)* + 15.5 H2(g)", "rev-vdW-DF2": 8.46, "r²SCAN+rVV10": 9.73, "optB88-vdW": 8.06, "RPBE": 13.49, "range": "5.43 eV, 55% of their mean size (1.67 eV without RPBE)", "signs": "agree"}, "in_rev-vdW-DF2": {"bonded": "Ti to 1 Si; C to 2 Ti; H to 1 Ti; N to 1 Ti (×2)", "bonds_to_the_slab_Å": {"Ti1–Si(s)": [2.69], "C2–Ti(s)": [2.28, 2.51], "H4–Ti(s)": [2.11], "N5–Ti(s)": [2.2], "N23–Ti(s)": [2.12]}, "own_bonds_Å": {"Ti1–N5": 2.24, "C2–N5": 1.43, "N5–C6": 1.48, "Ti1–N14": 1.91, "C10–N14": 1.45, "N14–C15": 1.45, "Ti1–N23": 2.57, "C19–N23": 1.47, "N23–C24": 1.48, "Ti1–C28": 2.39, "Ti1–C30": 2.43, "C28–C30": 1.41, "Ti1–C32": 2.44, "C30–C32": 1.42, "Ti1–C34": 2.41, "C32–C34": 1.41, "Ti1–C36": 2.37, "C28–C36": 1.42, "C34–C36": 1.42}, "bader_charge_e": -0.53, "bader_charges_e": {"Ti1": 1.75, "C2": -0.05, "N5": -1.13, "C6": 0.3, "C10": 0.35, "N14": -1.06, "C15": 0.29, "C19": 0.31, "N23": -1.13, "C24": 0.3, "C28": -0.13, "C30": -0.15, "C32": -0.11, "C34": -0.12, "C36": -0.14}, "work_function_eV": {"clean": 4.58, "with_it": 3.67}, "d_band_centre_of_the_bonded_atoms_when_clean_eV": 1.03, "largest_move_of_a_slab_atom_Å": 0.4, "wavenumbers_cm-1": "47 54 55 64 88 109 114 128 146 159 177 188 196 201 207 214 233 242 243 252 268 277 294 322 343 355 363 379 385 394 444 451 497 543 555 588 592 707 789 793 820 833 838 881 882 888 913 930 1000 1017 1025 1029 1032 1046 1059 1068 1072 1081 1084 1097 1106 1109 1138 1141 1160 1181 1201 1220 1256 1370 1373 1376 1377 1381 1389 1398 1401 1404 1416 1423 1427 1431 1434 1438 1440 1443 1448 1451 1458 2716 2848 2858 2875 2879 2896 2903 2903 2914 2919 2922 2948 2955 3036 3045 3047 3048 3088 3140 3149 3160 3187", "poses_and_their_eV_above_it_on_the_structures_mesh": [["Ti to 1 Si; C to 2 Ti; H to 1 Ti; N to 1 Ti (×2)", 0.0], ["C to 1 Si and 1 Ti; N to 1 Ti", 0.18], ["Ti to 2 Si and 3 Ti; C to 1 Si and 2 Ti; H to 1 Ti; N to 1 Ti (×3)", 0.28], ["Ti to 2 Si and 3 Ti; C to 1 Si and 1 Ti; H to 1 Ti; N to 1 Ti (×3)", 0.35]], "structure_Å": "Ti1 0.00 0.00 2.59; C2 -2.83 -0.05 1.25; H3 -3.85 -0.13 1.65; H4 -2.56 1.04 1.30; N5 -1.91 -0.94 1.88; C6 -2.59 -1.82 2.87; H7 -2.76 -1.29 3.82; H8 -1.98 -2.70 3.07; H9 -3.56 -2.16 2.47; C10 0.80 -1.89 4.98; H11 0.02 -2.56 5.40; H12 1.76 -2.45 5.03; H13 0.89 -1.01 5.62; N14 0.50 -1.55 3.60; C15 0.61 -2.72 2.76; H16 0.38 -2.49 1.70; H17 -0.10 -3.51 3.06; H18 1.63 -3.16 2.79; C19 3.15 -0.73 2.51; H20 4.23 -0.67 2.25; H21 2.75 -1.62 2.02; H22 3.07 -0.85 3.60; N23 2.47 0.50 2.06; C24 3.14 1.58 2.82; H25 2.80 2.58 2.51; H26 4.23 1.54 2.63; H27 3.00 1.46 3.91; C28 0.25 2.24 3.40; H29 1.00 2.89 2.97; C30 -1.08 2.14 2.94; H31 -1.51 2.69 2.11; C32 -1.76 1.21 3.77; H33 -2.80 0.92 3.68; C34 -0.85 0.73 4.73; H35 -1.07 -0.01 5.50; C36 0.40 1.35 4.50; H37 1.32 1.18 5.07; Si(s) -0.06 0.01 -0.09; Ti(s) -2.38 1.36 -0.78; Ti(s) -2.02 -1.61 -0.21; Ti(s) 2.33 0.88 -0.02"}, "doubts": ["Some of these results are doubtful; see the notes after them."], "notes_on_the_results": {"doubts": ["In DFT 1 of its 5 starts didn't stay whole, and the lowest of those became Ti(CH3NCH2)(N(CH3)2)(Cp)* + N(CH3)2*, so this minimum may be a high and short-lived one, whose energy is no guide to how strongly the face binds it."]}, "run_times": ["a search for a fragment's poses with the learned potential PET-MAD (165 atoms): 1,904 s on 16 vCPUs (AMD EPYC).", "relaxations with a learned potential, and not DFT (165 atoms): 51 s on one shared H100.", "rev-vdW-DF2 relaxation of a slab, 6 runs (128 to 165 atoms): 98 to 3,038 s each on 16 vCPUs (AMD EPYC, Intel Xeon).", "rev-vdW-DF2 single point on a slab, with a search for lower electronic states, 3 runs (128 to 165 atoms): 168 to 1,013 s each on 16 vCPUs (AMD EPYC, Intel Xeon).", "r²SCAN+rVV10 single point on a slab, with a search for lower electronic states, 2 runs (128 to 165 atoms): 341 to 363 s each on 16 vCPUs (Intel Xeon).", "optB88-vdW single point on a slab, with a search for lower electronic states, 2 runs (128 to 165 atoms): 112 to 154 s each on 16 vCPUs (AMD EPYC, Intel Xeon).", "RPBE single point on a slab, with a search for lower electronic states, 2 runs (128 to 165 atoms): 49 to 350 s each on 16 vCPUs (AMD EPYC, Intel Xeon).", "rev-vdW-DF2 force constants of an adsorbate by finite differences in the DFT code, 7 runs (165 atoms): 1,347 to 6,369 s each on 16 vCPUs (AMD EPYC, Intel Xeon)."]}